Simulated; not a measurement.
{"formula": "GeB4O7", "space_group": "Pmn2_1", "property": "Bader charges", "method": {"name": "r²SCAN, with Bader's analysis of the density", "program": "our DFT code", "known_error": "In our tests on over 100 crystals, our DFT code's and VASP's mean charges of an element differed by 0.01 e in the median, and by about 0.3 e at most, in perchlorates, where our DFT code's match a calculation with all the electrons."}, "notes": ["Sites are numbered by element in the order of the structure's list, and are given only where an element's atoms differ by 0.05 e or more.", "A Bader charge is not an oxidation state: in a salt it's usually smaller, and in an alloy it also counts how the atoms share the space.", "Our own script averages the atoms' charges, and gives any maximum of the density on a bond between two like atoms of a non-metal or metalloid to those atoms.", "The remaining notes are on the crystal's structure and ground state.", "The gap in r²SCAN is typically 20 to 30% too narrow, by our tests."], "structure": {"cell": {"a": 10.705, "b": 4.404, "c": 4.212}, "sites": [["Ge", "2a", 0, 0.1745, 0], ["B", "4b", 0.1227, 0.6724, 0.3801], ["B", "4b", 0.2496, 0.8264, 0.8468], ["O", "2a", 0, 0.7861, 0.2727], ["O", "4b", 0.135, 0.3509, 0.2941], ["O", "4b", 0.1413, 0.7128, 0.7086], ["O", "4b", 0.2215, 0.8655, 0.2027]], "relaxed_in": "r²SCAN", "starting_structure": "a calculated one from the Alexandria database"}, "values": {"mean_charges_e": {"Ge": 1.44, "B": 2.44, "O": -1.6}, "charges_of_unlike_sites_e": {"O1": -1.56, "O2": -1.57, "O3": -1.63, "O4": -1.62}, "mean_basin_volumes_Å3": {"Ge": 15.1, "B": 1.2, "O": 11.4}}, "ground_state": {"method": "r²SCAN", "program": "our DFT code", "energy_above_hull_meV_per_atom": 33, "magnetic_order": "none"}, "run_times": {"this_property": ["Our DFT code, r²SCAN single point with Bader charges (24 atoms, 196 k-points): 51 s on 4 vCPUs (AMD EPYC)."]}}